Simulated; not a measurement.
{"material": "Fm-3m YH₂(111) on P6₃/mmc Nb₂AlC(0001)", "family": "joints between two conductors", "design": {"substrate": "Nb2AlC", "film": "YH2", "fit": 1}, "method": "One abrupt interface between two stoichiometric slabs in vacuum, at 0 K, with the film strained to the substrate. Indices are on the axes of each space group's standard setting. Each crystal was relaxed beforehand in r²SCAN+rVV10 in VASP. The learned potential PET-MAD ranked its faces and endings, and with D3 chose the arrangement, and but for magnetic metals and some other magnets set the film's thinning and inner displacements and each slab's far face, which DFT holds as they are. r²SCAN+rVV10 in our DFT code (PAW, 480 eV, dipole correction) relaxed up to 6 Å on each side of the interface, and the same atoms of each slab alone, for up to three pairs of endings. The values are those of the pair with the highest work of separation less the cost of its two cuts, which is the potential's less what the bare slabs gain in DFT.", "check_against_measurements": {"summary": "The works were compared with published values for 30 pairs. The 6 pairs of solid elements, whose values rest on estimated surface energies, were 0.27 J/m² off (root mean square), but the 24 of a metal on a carbide, nitride or boride, mostly measured as liquid drops and then raised by 28% (the median by which the solid metals' calculated surface energies exceed their liquids' measured surface tensions), were 1.3 J/m² too high on average, and their differences hardly beat predicting none (1.15 against 1.26 J/m²). The work functions of 41 faces, nearly all of elements, were 0.31 eV off, and 0.11 eV too low on average. Works between other compounds, and the distance, are unchecked. About a fifth of the library was added after this comparison: most of its magnets, ordered alloys and semimetals, every crystal of over 24 atoms, and those with Pr, Nd or a noble gas.", "properties": {"work of separation": {"bar": "missed, with an error in a change of 1.18 J/m², against a bar of 0.45 and 1.44 for predicting no change", "least_change_taken_as_resolved": "1.45 J/m²"}, "contact potential": {"bar": "missed, with an error in a change of 0.41 eV, against a bar of 0.30 and 0.82 for predicting no change", "least_change_taken_as_resolved": "0.45 eV"}}}, "warnings": ["Nothing tests how far the two crystals would react in time, or whether this interface could be grown. Other faces, endings or oxygen contents can give very different values."], "substrate": {"formula": "Nb2AlC", "space_group": "P6_3/mmc", "lattice_lengths_A": [3.097, 3.097, 13.922], "face": "(0001)", "cells_in_the_ending": 1, "outer_planes_before_relaxing": "Nb, C at 1.3 Å, Nb at 2.5 Å", "on_the_relaxed_bare_face": "each element's outermost atom lies at a depth of 0.0 Å for Nb, 1.2 Å for C and 4.7 Å for Al", "bare_work_function_eV": 4.83}, "film": {"formula": "YH2", "space_group": "Fm-3m", "lattice_lengths_A": [5.192, 5.192, 5.192], "face": "(111)", "cells_in_the_ending": 1, "outer_planes_before_relaxing": "H, Y at 0.7 Å, H at 1.5 Å, H at 3.0 Å", "on_the_relaxed_bare_face": "each element's outermost atom lies at a depth of 0.0 Å for H and 1.0 Å for Y", "note": "The lattice lengths are the unstrained crystal's, and the bare levels the strained film's.", "bare_work_function_eV": 3.01}, "fit": "3 cells of YH₂(111) on 4 of Nb₂AlC(0001), with [11-2] along [11-20], in 33.2 Å² and 68 atoms; the film is strained by −2.6% and −2.6% in the plane and +1.0% along its normal", "values": {"work_of_separation_J_per_m2": 2.49, "shortest_distance_across_A": 1.99, "contact_potential_eV": -1.82}, "standard_errors": {}, "definitions": {"work_of_separation_J_per_m2": "The energy to part the interface into two relaxed slabs, with the film still strained.", "shortest_distance_across_A": "The shortest distance between an atom of the substrate and one of the film.", "contact_potential_eV": "The film's work function less the substrate's, on the bare faces that join."}, "search": ["the learned potential PET-MAD, with D3's dispersion, relaxed 32 placings of 2 pairs of endings, and has a work of separation of 2.90 J/m² for this one", "Nb₂AlC ends, before relaxing and in one cell of its face, in Nb, C at 1.3 Å, Nb at 2.5 Å", "YH₂ ends, before relaxing and in one cell of its face, in H, Y at 0.7 Å, H at 1.5 Å, H at 3.0 Å"], "other_endings": ["in the same DFT with Nb₂AlC ending in Al, Nb at 2.2 Å, which ranks 0.67 J/m² behind: contact potential −1.19 eV and work of separation 1.80 J/m², with a bare work function of 4.20 eV for Nb₂AlC and H–Al nearest across (its joined cell's furthest atom, of H, moved 1.38 Å; less sure, for a rearranged joined cell)"], "bonding": "shortest distance across 1.99 Å (H–Nb, the film's atom first); contacts within 1.17 times their covalent radii and 0.7 Å of both atoms' shortest: H–Nb 9.0 per nm² at 1.99–2.00 Å, Y–Nb 9.0 per nm² at 3.49–3.50 Å", "structure": {"cell_A": [[6.193, 0.0, 0.0], [-3.097, 5.363, 0.0], [0.0, 0.0, 38.4]], "symbols": "Al Nb C Nb Al Nb C Nb Al Nb C Nb Al Nb C Nb Al Nb C Nb Al Nb C Nb Al Nb C Nb Al Nb C Nb H Y H H Y H H Y H H Y H H Y H H Y H H Y H H Y H H Y H H Y H H Y H H Y H", "substrate_atoms": 32, "positions_from_the_learned_potential_A": [[0.0, 1.79, 6.94], [1.55, 0.89, 9.15], [6.19, 0.0, 10.39], [-0.0, 1.79, 11.64], [1.55, 0.89, 13.87], [0.01, 1.79, 16.11], [3.08, 5.32, 17.35], [1.44, 0.89, 18.61], [-1.54, 4.47, 6.94], [-0.0, 3.57, 9.15], [4.64, 2.68, 10.39], [-1.55, 4.47, 11.64], [-0.0, 3.58, 13.87], [-1.54, 4.47, 16.11], [-1.5, 2.69, 17.35], [0.06, 3.67, 18.61], [3.1, 1.79, 6.94], [4.64, 0.89, 9.15], [3.1, 0.0, 10.39], [3.1, 1.79, 11.64], [4.64, 0.89, 13.87], [3.09, 1.79, 16.11], [3.07, 0.03, 17.35], [4.65, 0.89, 18.51], [1.55, 4.47, 6.94], [3.1, 3.57, 9.15], [1.55, 2.68, 10.39], [1.55, 4.47, 11.64], [3.1, 3.58, 13.87], [1.55, 4.46, 16.11], [1.55, 2.68, 17.38], [3.16, 3.47, 18.61], [4.65, 0.89, 31.46], [-0.51, 2.68, 30.5], [3.62, 2.68, 29.78], [-0.51, 2.68, 28.31], [3.62, 2.68, 27.5], [4.65, 0.89, 26.72], [3.62, 2.69, 25.26], [4.65, 0.89, 24.49], [-0.51, 2.68, 23.69], [4.65, 0.89, 22.31], [-0.56, 2.6, 21.42], [3.5, 2.88, 20.48], [1.56, 2.68, 31.46], [2.59, 4.47, 30.5], [0.52, 4.47, 29.78], [2.59, 4.47, 28.31], [0.52, 4.47, 27.5], [1.56, 2.68, 26.72], [0.52, 4.46, 25.26], [1.55, 2.68, 24.46], [2.59, 4.47, 23.69], [1.55, 2.68, 22.23], [2.54, 4.54, 21.43], [0.41, 4.27, 20.48], [-1.54, 4.47, 31.46], [2.59, 0.89, 30.5], [0.52, 0.89, 29.78], [2.59, 0.89, 28.31], [0.52, 0.89, 27.5], [-1.54, 4.47, 26.72], [0.53, 0.89, 25.26], [-1.54, 4.47, 24.46], [2.59, 0.89, 23.69], [-1.54, 4.47, 22.22], [2.67, 0.9, 21.42], [0.76, 0.9, 20.48]], "relaxed_positions_A": [[0.0, 1.79, 6.94], [1.55, 0.89, 9.15], [6.19, 0.0, 10.39], [0.0, 1.79, 11.64], [1.55, 0.89, 13.87], [0.0, 1.79, 16.12], [3.08, 5.33, 17.37], [1.44, 0.9, 18.61], [-1.54, 4.47, 6.94], [-0.0, 3.57, 9.15], [4.64, 2.68, 10.39], [-1.55, 4.47, 11.64], [0.0, 3.58, 13.87], [-1.55, 4.47, 16.12], [-1.51, 2.69, 17.37], [0.06, 3.67, 18.62], [3.1, 1.79, 6.94], [4.64, 0.89, 9.15], [3.1, 0.0, 10.39], [3.1, 1.79, 11.64], [4.64, 0.89, 13.87], [3.09, 1.79, 16.11], [3.07, 0.03, 17.37], [4.65, 0.9, 18.55], [1.55, 4.47, 6.94], [3.1, 3.57, 9.15], [1.55, 2.68, 10.39], [1.55, 4.47, 11.64], [3.1, 3.58, 13.87], [1.54, 4.47, 16.11], [1.55, 2.68, 17.38], [3.15, 3.48, 18.61], [4.65, 0.89, 31.46], [-0.51, 2.68, 30.49], [3.62, 2.68, 29.77], [-0.51, 2.68, 28.3], [3.61, 2.68, 27.49], [4.65, 0.89, 26.71], [3.61, 2.69, 25.26], [4.65, 0.89, 24.51], [-0.52, 2.67, 23.69], [4.65, 0.89, 22.29], [-0.55, 2.59, 21.44], [3.51, 2.87, 20.48], [1.55, 2.68, 31.46], [2.59, 4.47, 30.49], [0.52, 4.47, 29.77], [2.58, 4.47, 28.3], [0.52, 4.47, 27.49], [1.55, 2.68, 26.71], [0.51, 4.46, 25.26], [1.55, 2.68, 24.46], [2.58, 4.47, 23.68], [1.55, 2.68, 22.22], [2.53, 4.54, 21.44], [0.41, 4.28, 20.48], [-1.55, 4.47, 31.46], [2.59, 0.89, 30.49], [0.52, 0.89, 29.77], [2.58, 0.89, 28.3], [0.52, 0.89, 27.49], [-1.55, 4.47, 26.71], [0.52, 0.89, 25.26], [-1.55, 4.47, 24.45], [2.59, 0.89, 23.68], [-1.55, 4.46, 22.21], [2.67, 0.9, 21.43], [0.73, 0.89, 20.47]], "largest_force_eV_per_A": 0.016}, "run_times": ["structure search with the learned potential PET-MAD and D3 (68 atoms): 126 s on 16 vCPUs (AMD EPYC).", "r²SCAN+rVV10 relaxation of a slab in our DFT code, 5 runs (32 to 68 atoms): 35 to 131 s each on 16 vCPUs (Intel Xeon).", "r²SCAN+rVV10 single point of a slab in our DFT code, 5 runs (32 to 68 atoms): 29 to 116 s each on 16 vCPUs (Intel Xeon)."]}